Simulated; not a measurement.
{"formula": "HfZrGa", "space_group": "Fmmm", "property": "electric field gradients and quadrupole couplings", "method": {"name": "r²SCAN", "program": "dft", "known_error": "In our tests on 74 crystals, 83 quadrupole couplings of various elements lay typically 10% from the measured ones, and within 25% four times in five, though small ones can be far off."}, "notes": ["The gradients are for atoms at rest. Vzz is the tensor's principal value of largest size. A coupling is the size of eQVzz/h, for the isotope's tabulated quadrupole moment Q (Stone, IAEA, INDC(NDS)-0833, 2021).", "Spin–orbit coupling is left out, which can move the gradients at and beside Hf. In our tests it moved some heavy elements' by next to nothing, and Bi's in Bi₂Se₃ by over half."], "caution": "Some of these results are doubtful; see the notes after them.", "structure": {"cell": {"a": 5.36, "b": 9.357, "c": 9.537}, "sites": [["Hf", "8i", 0, 0, 0.1556], ["Zr", "8h", 0, 0.348, 0], ["Ga", "8f", 0.25, 0.25, 0.25]], "relaxed_in": "r²SCAN", "starting_structure": "a calculated one from the Alexandria database"}, "values": {"sites": {"Hf": {"Vzz_1e21_V_per_m2": 10.1, "asymmetry": 0.78, "isotope": "177Hf", "quadrupole_coupling_size_MHz": 826, "highest_NQR_line_MHz": 165}, "Zr": {"Vzz_1e21_V_per_m2": 10.6, "asymmetry": 0.11, "isotope": "91Zr", "quadrupole_coupling_size_MHz": 45.2, "highest_NQR_line_MHz": 13.5}, "Ga": {"Vzz_1e21_V_per_m2": 7.44, "asymmetry": 0.25, "Vzz_axis": "along a (towards a neighbouring Ga)", "isotope": "69Ga", "quadrupole_coupling_size_MHz": 30.7, "highest_NQR_line_MHz": 15.5}}}, "ground_state": {"method": "r²SCAN", "program": "dft", "energy_above_hull_meV_per_atom": 3, "magnetic_order": "none"}, "notes_on_the_results": {"notes": ["By Löwdin's projections, Ga's p orbital along the axis of Vzz holds 0.73 electrons, and the two across it 0.97 each on average. These counts move charge from anions to cations, so they compare only between sites with like neighbours, and to about 0.03 electron. In our tests such counts followed large changes of a gradient, but not always those of about 10%.", "At Hf and Zr, a coarser mesh of k-points may change the gradient by up to a quarter, or by 0.04 × 10²¹ V/m² where it is small."]}, "run_times": {"this_property": ["r²SCAN single point with electric field gradients (6 atoms, 15×15×15 k-mesh): 21 s on 16 vCPUs (AMD EPYC).", "r²SCAN single point with electric field gradients (6 atoms, 1,536 k-points): 35 s on 4 vCPUs (AMD EPYC).", "r²SCAN single point (6 atoms, 9×9×9 k-mesh): 28 s on 4 vCPUs (AMD EPYC).", "Together these used 9.8 vCPU-minutes."]}}